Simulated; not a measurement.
{"formula": "Mg3IrO6", "space_group": "R-3", "property": "effective masses", "method": {"name": "r²SCAN without spin–orbit coupling or phonons, as the bare bands' conductivity masses, averaged over each edge's carriers at 300 K", "program": "The DFT code and BoltzTraP2 26.3.1"}, "notes": ["A carrier's mass is the harmonic mean over directions.", "The distance to the next band is the least at one k-point, among the states within 0.1 eV of the edge.", "A density-of-states mass is that of one band with both spins which would hold as many carriers.", "The moments are held in their order, which a real crystal may have lost at 300 K. Another order, even of nearly the same energy, can halve or double a heavy mass.", "Coordinates of k are in the reciprocal axes of the conventional cell.", "The remaining notes are on the crystal's structure and ground state.", "With spin–orbit coupling a gap in r²SCAN is usually too narrow, so it needn't be nearer the real one than the gap without.", "The magnetic orders were compared without spin–orbit coupling, which is strong on Ir, and can change which is lowest.", "r²SCAN can choose the wrong magnetic order, or give one to a crystal that really has none."], "caution": "Some of these results are doubtful; see the notes after them.", "values": {"electron_mass_mₑ": 2.4, "electron_masses_by_direction_mₑ": {"in the ab plane": 2.5, "along c": 2.3}, "electron_density_of_states_mass_mₑ": 4.9, "effective_density_of_conduction_states_at_300_K_per_cm3": 2.7e+20, "conduction_bottom_at": "zone-boundary point k = (0.5, 0, 0.5)", "distance_to_the_next_conduction_band_of_its_spin_eV": 0.0, "distance_to_the_conduction_bottom_of_the_other_spin_eV": 0.15, "hole_mass_mₑ": 3.2, "hole_masses_by_direction_mₑ": {"in the ab plane": 2.6, "along c": 5.6}, "hole_density_of_states_mass_mₑ": 8.0, "effective_density_of_valence_states_at_300_K_per_cm3": 5.7e+20, "valence_top_at": "zone-boundary point k = (0, 1, 0.5)", "distance_to_the_next_valence_band_of_its_spin_eV": 0.0, "distance_to_the_valence_top_of_the_other_spin_eV": 0.14}, "structure": {"cell": {"a": 8.58, "c": 10.181}, "sites": [["Mg", "18f", 0.0423, 0.2677, 0.2072], ["Ir", "3a", 0, 0, 0], ["Ir", "3b", 0, 0, 0.5], ["O", "18f", 0.024, 0.1868, 0.8837], ["O", "18f", 0.0241, 0.2005, 0.3991]], "relaxed_in": "r²SCAN", "starting_structure": "a calculated one from the Alexandria database"}, "ground_state": {"method": "r²SCAN", "program": "dft", "energy_above_hull_meV_per_atom": 27, "magnetic_order": "ferrimagnetic"}, "notes_on_the_results": {"notes": ["Spin–orbit coupling, which is left out, takes much of r²SCAN's gap, so the real masses may be far from these, and even several times lighter.", "The valence band comes within 0.02 eV of its top at the zone-boundary point k = (0.5, 0, 0.5) too.", "Two bands of one spin meet at the valence top.", "The gap of these bands, 0.79 eV, is well under HSE06's, 1.94, so their edges may be other states than the real ones, or have other shapes.", "The remaining notes are on the crystal's structure and ground state.", "Its opposed Ir moments are equal, as in an antiferromagnet, and it counts as ferrimagnetic only because no symmetry relates their sites.", "Without a U, the gap in r²SCAN of a compound with moments on an open d shell can be several times too narrow."], "on_the_method": {"known_error": "We have no test on magnets or on bands as narrow as its holes', whose masses depend strongly on the functional, and whose real carriers often hop as small polarons."}}, "run_times": {"this_property": ["r²SCAN single point with band energies, 7 runs (20 atoms, 196 k-points, spin-polarised): from 13 s (bands at 1 k-point) to 68 s (bands at 320 k-points) on 16 vCPUs, summing to 4.0 min.", "BoltzTraP2, band interpolation and Boltzmann transport (20 atoms, 12 bands, 609 irreducible k-points): 33 s on 4 vCPUs (AMD EPYC).", "Together these used 66 vCPU-minutes."]}}